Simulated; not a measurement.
{"formula": "SmZrF7", "space_group": "P2_1", "property": "dielectric response", "method": {"name": "r²SCAN perturbation theory, at 0 K", "program": "our DFT code", "known_error": "In our tests against measurements, in r²SCAN, electronic permittivities under 5, in transition metals' compounds, were typically 10% off (4 crystals), and static ones under 20 were 4% off (85, mostly measured at room temperature), but no tested crystal had 4f in the core without being an oxide."}, "notes": ["The indices and the reflectance, at normal incidence, hold well below the gap and above the vibrations, and the polarisability is by Clausius and Mossotti's relation. A single permittivity is a mean over directions, and the single index and the reflectance follow from the mean electronic permittivity. The principal indices are listed lowest first, and the birefringence is their spread.", "Tensors have x along a and y in the plane of a and b, and a Born tensor is that of the atom at its site's listed position, with a row for each direction of the field. An element's sites are numbered in the structure's order.", "The listed frequencies are harmonic, at Γ and transverse, with each degenerate set given once. Stability away from Γ wasn't calculated.", "The static permittivity is for a cell that keeps its shape, so it leaves out any part from a piezoelectric strain.", "The remaining notes are on the crystal's structure and ground state.", "Sm is calculated as trivalent, with its 4f electrons held in the core, so their moment and levels are left out. Its PAW file is pslibrary's, regenerated with an added f projector that was set by agreement with VASP.", "Sm's empty 4f level may really lie below the conduction band, and narrow the gap.", "The gap in r²SCAN is usually too narrow, unless a real 4f level lies inside it."], "caution": "The crystal's structure or ground state is in some doubt; see the notes after the results.", "values": {"static_permittivity": 7.44, "electronic_permittivity": 2.22, "ionic_permittivity": 5.21, "refractive_index": 1.49, "principal_refractive_indices": [1.486, 1.49, 1.497], "birefringence": 0.01, "reflectance_below_the_gap": 0.039, "electronic_polarisability_Å3_per_formula_unit": 10.1, "static_permittivity_tensor": [[7.61, 0, -0.63], [0, 7.74, 0], [-0.63, 0, 6.96]], "electronic_permittivity_tensor": [[2.21, 0, -0.01], [0, 2.22, 0], [-0.01, 0, 2.24]], "born_charges_e": [{"site": "Sm", "mean": 4.07, "tensor": [[3.96, 0.04, 0.03], [0.07, 4.1, 0.07], [-0.02, -0.06, 4.15]]}, {"site": "Zr", "mean": 4.76, "tensor": [[4.81, 0.01, -0.11], [-0.04, 4.7, 0.01], [-0.06, -0.03, 4.78]]}, {"site": "F1", "mean": -1.24, "tensor": [[-1.54, 0.88, 0.12], [0.93, -1.49, -0.09], [0.11, -0.09, -0.71]]}, {"site": "F2", "mean": -1.23, "tensor": [[-0.86, 0.32, -0.29], [0.32, -1.43, 0.68], [-0.24, 0.64, -1.39]]}, {"site": "F3", "mean": -1.25, "tensor": [[-1.49, -0.9, 0.15], [-0.88, -1.55, 0.09], [0.13, 0.08, -0.71]]}, {"site": "F4", "mean": -1.32, "tensor": [[-0.66, -0.01, 0.07], [0, -0.63, 0.04], [0.05, 0.03, -2.67]]}, {"site": "F5", "mean": -1.2, "tensor": [[-0.89, 0.01, 0.42], [0.01, -0.64, -0.01], [0.41, 0.01, -2.05]]}, {"site": "F6", "mean": -1.31, "tensor": [[-1.7, -0.98, -0.19], [-0.97, -1.52, -0.16], [-0.19, -0.18, -0.7]]}, {"site": "F7", "mean": -1.29, "tensor": [[-1.64, 0.93, -0.19], [0.99, -1.53, 0.19], [-0.19, 0.18, -0.69]]}], "infrared_active_frequencies_cm-1": [33, 36, 58, 68, 71, 80, 108, 111, 127, 131, 134, 139, 146, 151, 155, 156, 163, 163, 168, 172, 173, 180, 188, 192, 203, 220, 227, 237, 242, 246, 254, 256, 268, 271, 276, 290, 296, 414, 440, 464, 470, 471, 476, 479, 484, 490, 493, 506, 580, 616, 633], "permittivity_that_each_adds": [0.1, 0.11, 0.0, 0.01, 0.03, 0.0, 0.03, 0.06, 0.07, 0.22, 0.03, 0.06, 0.13, 0.03, 0.17, 0.42, 0.08, 0.31, 0.65, 0.22, 0.53, 0.0, 0.08, 0.3, 0.03, 0.0, 0.12, 0.03, 0.01, 0.01, 0.0, 0.01, 0.0, 0.01, 0.0, 0.0, 0.01, 0.08, 0.05, 0.08, 0.25, 0.13, 0.09, 0.01, 0.21, 0.08, 0.37, 0.0, 0.0, 0.0, 0.0], "other_optical_frequencies_cm-1": [], "highest_polar_longitudinal_frequency_cm-1": 635}, "structure": {"cell": {"a": 6.164, "b": 5.81, "c": 8.331, "beta": 102.7}, "sites": [["Sm", "2a", 0.155, 0, 0.1873], ["Zr", "2a", 0.3128, 0.9908, 0.7249], ["F", "2a", 0.0666, 0.2231, 0.711], ["F", "2a", 0.0526, 0.3098, 0.0247], ["F", "2a", 0.1014, 0.7215, 0.7088], ["F", "2a", 0.2637, -0.0015, 0.4786], ["F", "2a", 0.3579, 0.9856, 0.9715], ["F", "2a", 0.4484, 0.2519, 0.2676], ["F", "2a", 0.4418, 0.728, 0.2551]], "relaxed_in": "r²SCAN", "starting_structure": "a measured one from the Crystallography Open Database"}, "ground_state": {"method": "r²SCAN", "program": "our DFT code", "energy_above_hull_meV_per_atom": 27, "magnetic_order_without_4f_moments": "none"}, "notes_on_the_results": {"notes": ["Of the 5.21 that the ions add to the mean permittivity, 0.65 comes from the vibration at 168 cm⁻¹ (kinetic energy 77% F and 22% Sm) and 0.53 from that at 173 cm⁻¹ (72% F and 20% Sm). The lowest vibration that adds 0.1 or more is at 33 cm⁻¹ (97% F), and adds 0.10. The polar vibrations' mean frequency, weighted by what each adds and taken over inverse squares, is 126 cm⁻¹.", "The lowest optical vibration's kinetic energy is 97% F, and the highest one's 100% F.", "The remaining notes are on the crystal's structure and ground state.", "Another structure of this formula, one from the Materials Project in space group P2_1/c, lies 5 meV per atom below the crystal."]}, "run_times": {"this_property": ["Our DFT code, r²SCAN DFPT Γ-point phonons, permittivity and Born charges with their ground state (18 atoms, 36 k-points): 78 s on one H100 GPU."]}}